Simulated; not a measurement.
{"formula": "K2Sc2SnS6", "space_group": "C2/m", "property": "lattice thermal conductivity", "of": {"temperature_K": 300}, "method": {"name": "the phonons' Boltzmann equation with three-phonon, four-phonon and isotope scattering, and wave-like tunnelling between branches, on forces from r²SCAN+rVV10", "program": "The DFT code, phono3py 4.13 and FourPhonon 1.3, with our own scripts for the force constants", "known_error": "In our test of r²SCAN near 300 K on 44 crystals that are bonded in three dimensions, it lay typically 13% above single crystals' measured values and 50% above polycrystals', and one in ten was off by a factor of 2."}, "notes": ["The crystal is taken as perfectly ordered, and any mixing of its elements on one kind of site, as in a solid solution, would usually lower the conductivity, and greatly if their masses differ widely.", "The conductivity is a mean over directions, for the perfect lattice as it is at 0 K, whether or not that survives to this temperature.", "The force constants were fitted to the forces in 128 randomly displaced supercells, with Born charges found by perturbation theory with r²SCAN.", "The strongest bonds set the cubic forces' share, which says little of a loosely held atom.", "The carriers' medians are weighted by the heat that each mode carries, and that of the free path needn't be the product of the other two. These medians follow whichever modes still carry the heat, so more scattering can raise them.", "The carriers' speed along a direction is only its part that way, and the figures that name no direction are of the mean.", "Branches are counted from the lowest at each wavevector.", "The phonons' mesh has 810 wavevectors, and a listed mode's share of the heat is that of all its equivalent wavevectors together. The modes nearest Γ also stand for the longer waves that the mesh misses, so their shares, and those of the lowest frequencies, depend on the mesh.", "Tunnelling between branches is in the conductivity, and is left out of the shares of the heat and of the medians.", "An element's sites are numbered in the order in which the structure lists them.", "Wavevectors q are in the reciprocal axes of the conventional cell.", "The values leave out spin–orbit coupling.", "The remaining notes are on the crystal's structure and ground state.", "The gap in r²SCAN+rVV10 is typically 20 to 30% too narrow, by our tests."], "values": {"conductivity_W_per_m_K": 2.6, "conductivity_by_axis_W_per_m_K": {"a": 3.3, "b": 3.0, "c": 1.7}, "principal_conductivities_W_per_m_K": [1.5, 3.0, 3.3], "isotopically_pure_conductivity_W_per_m_K": 2.6, "conductivity_in_100_nm_grains_W_per_m_K": 1.9, "conductivity_by_axis_within_one_100_nm_grain_W_per_m_K": {"a": 2.4, "b": 2.3, "c": 1.2}, "frequency_below_which_heat_is_carried_in_100_nm_grains_cm-1": {"50%": 63, "90%": 248}, "percent_of_heat_by_the_lowest_three_branches_in_100_nm_grains": 68, "lattice_thermal_diffusivity_mm2_per_s": 1.7, "isochoric_heat_capacity_MJ_per_m3_K": 1.54, "heat_carriers": {"median_free_path_nm": 23, "median_speed_km_per_s": 2.8, "median_lifetime_ps": 7.4, "percent_of_heat_capacity_that_carries_half_the_heat": 0.98}, "heat_carriers_along_the_best_direction": {"median_speed_km_per_s": 2.3, "median_lifetime_ps": 7.3, "percent_of_heat_capacity_that_carries_half_the_heat": 0.59}, "heat_carriers_along_the_worst_direction": {"median_speed_km_per_s": 1.7, "median_lifetime_ps": 9.8, "percent_of_heat_capacity_that_carries_half_the_heat": 0.47}, "frequency_below_which_heat_is_carried_cm-1": {"50%": 51, "90%": 181}, "percent_of_heat_by_frequency_cm-1": {"0 to 50": 49, "50 to 100": 32, "100 to 150": 7, "150 to 200": 3, "200 to 250": 2, "250 to 300": 5, "over 300": 3}, "percent_of_heat_by_branch": {"1": 21, "2": 25, "3": 30, "4": 2, "5": 2, "6": 1, "7 to 33": 18}, "modes_that_carry_the_most_heat": [{"branch": 3, "at": "q = (1/9, 0, 0)", "equivalent_wavevectors": 2, "frequency_cm-1": 32, "speed_km_per_s": 5.5, "lifetime_ps": 44, "percent_of_heat": 4.0}, {"branch": 3, "at": "q = (0, 1/5, 0)", "equivalent_wavevectors": 2, "frequency_cm-1": 34, "speed_km_per_s": 5.6, "lifetime_ps": 30, "percent_of_heat": 3.0}, {"branch": 3, "at": "q = (1/9, 1/5, −1/9)", "equivalent_wavevectors": 4, "frequency_cm-1": 47, "speed_km_per_s": 5.2, "lifetime_ps": 18, "percent_of_heat": 2.4}, {"branch": 2, "at": "q = (1/9, 0, −1/9)", "equivalent_wavevectors": 2, "frequency_cm-1": 19, "speed_km_per_s": 3.0, "lifetime_ps": 80, "percent_of_heat": 2.1}, {"branch": 3, "at": "q = (1/9, 1/5, 0)", "equivalent_wavevectors": 4, "frequency_cm-1": 48, "speed_km_per_s": 5.4, "lifetime_ps": 12, "percent_of_heat": 1.8}, {"branch": 3, "at": "q = (0, 0, 1/9)", "equivalent_wavevectors": 2, "frequency_cm-1": 23, "speed_km_per_s": 4.5, "lifetime_ps": 36, "percent_of_heat": 1.8}, {"branch": 1, "at": "q = (0, 1/5, 1/9)", "equivalent_wavevectors": 4, "frequency_cm-1": 23, "speed_km_per_s": 3.4, "lifetime_ps": 28, "percent_of_heat": 1.6}, {"branch": 3, "at": "q = (0, 1/5, 1/9)", "equivalent_wavevectors": 4, "frequency_cm-1": 39, "speed_km_per_s": 5.2, "lifetime_ps": 11, "percent_of_heat": 1.5}], "heat_capacity_weighted_anharmonic_linewidth_percent_of_frequency": 2.2, "cubic_forces_at_classical_thermal_displacements_percent_of_harmonic": 20, "four_phonon_percent_of_heat_carrying_phonons_scattering": 5, "tunnelling_percent_of_conductivity": 9}, "structure": {"cell": {"a": 6.482, "b": 11.248, "c": 7.751, "beta": 106.41}, "sites": [["K", "4g", 0, 0.168, 0], ["Sc", "4h", 0, 0.3326, 0.5], ["Sn", "2c", 0, 0, 0.5], ["S", "4i", 0.2644, 0, 0.3093], ["S", "8j", 0.2308, 0.1649, 0.692]], "relaxed_in": "r²SCAN+rVV10", "starting_structure": "a calculated one from the Alexandria database"}, "ground_state": {"method": "r²SCAN+rVV10", "program": "dft", "energy_above_hull_meV_per_atom": 7, "magnetic_order": "none"}, "notes_on_the_results": {"notes": ["The direction of the lowest principal value lies 2° from the normal to a and b.", "The conductivity would be 5% higher without four-phonon scattering, and unchanged in the relaxation-time approximation.", "Our own correction for the longest sound waves, which phono3py's mesh samples poorly, gives 12% of the conductivity.", "The grains' walls are taken to scatter every phonon. The conductivity in grains includes 0.23 W/(m K) of tunnelling, which was calculated again with the walls' scattering added to the modes' widths. The values by axis within one grain include tunnelling.", "Tunnelling isn't calculated again for the mean values without four-phonon scattering and with one isotope of each element, but is held at 0.23 W/(m K).", "By the fitted force constants, the lowest optical mode at Γ is 94 cm⁻¹, moving the atoms mostly along a, with 62% of its kinetic energy on K and 24% on Sn; and the lowest mode of the waves that double the cell, at q = (0, 0, 1/2), is 41 cm⁻¹, moving the atoms mostly along a, with 42% of its kinetic energy on S (27% on S2 and 16% on S1), 37% on Sn and 21% on Sc. A mode can be low because its atoms are heavy, so these shares needn't show which atom is held most loosely.", "A separate calculation of its harmonic spectrum, by frozen waves, found no imaginary mode at its own wavevectors."]}, "run_times": {"this_property": ["Drawing of randomly displaced supercells: 2 s on 4 vCPUs (AMD EPYC).", "r²SCAN+rVV10 single point, 132 runs: from 6 s (44 atoms, 6 k-points) to 39 s (55 atoms, 16 k-points) on 16 vCPUs, summing to 36 min.", "r²SCAN DFPT permittivity and Born charges with their ground state (11 atoms, 80 k-points, further k-points of its own for the field's response): 43 s on 16 vCPUs (Intel Xeon).", "phono3py and FourPhonon, phonon Boltzmann transport with three-phonon scattering and randomly sampled four-phonon processes, after a fit of force constants to given forces (11 atoms, 810 three-phonon q-points): 5.6 min on 16 vCPUs (AMD EPYC).", "Together these used 11 vCPU-hours."]}}